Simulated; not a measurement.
{"formula": "TiVO4", "space_group": "C2/m", "property": "electric field gradients and quadrupole couplings", "method": {"name": "r²SCAN+U (U = 1.4 eV on Ti and 1 eV on V)", "program": "dft", "known_error": "In our tests on 74 crystals, none a known magnet or with a U, 83 quadrupole couplings lay typically 10% from the measured ones, but small ones can be far off, and in four salts with nearly degenerate d orbitals Fe's Mössbauer splittings were mostly 1.6 to 3 times too large."}, "notes": ["The gradients are for atoms at rest. Vzz is the tensor's principal value of largest size. A coupling is the size of eQVzz/h, for the isotope's tabulated quadrupole moment Q (Stone, IAEA, INDC(NDS)-0833, 2021). A site's number counts its element's sites in the structure's order.", "The gradients are those of the magnetic state, whose order, uneven filling of the orbitals or slight distortion can give a site a gradient or an asymmetry that the structure's symmetry forbids. Where it makes a site's atoms differ, the largest is given. An NQR line leaves out the hyperfine field of that order, which would split it.", "The remaining notes are on the crystal's structure and ground state.", "r²SCAN+U can choose the wrong magnetic order, or give one to a crystal that really has none.", "A U can give moments to a compound with one d electron that really has none, as it does the metal SrVO₃, and VO₂, whose ions really pair."], "caution": "The crystal's structure or ground state is in some doubt; see the notes after the results.", "structure": {"cell": {"a": 12.203, "b": 3.741, "c": 6.449, "beta": 106.91}, "sites": [["Ti", "4i", 0.1006, 0, 0.197], ["V", "4i", 0.1982, 0, 0.7809], ["O", "4i", 0.0576, 0, 0.8724], ["O", "4i", 0.1338, 0, 0.5147], ["O", "4i", 0.2614, 0, 0.1455], ["O", "4i", 0.3594, 0, 0.7855]], "relaxed_in": "r²SCAN+U (U = 1.4 eV on Ti and 1 eV on V)", "starting_structure": "a calculated one from the Alexandria database"}, "values": {"sites": {"Ti": {"Vzz_1e21_V_per_m2": 2.14, "asymmetry": 0.59, "isotope": "49Ti", "quadrupole_coupling_size_MHz": 12.8, "highest_NQR_line_MHz": 2.64}, "V": {"Vzz_1e21_V_per_m2": 7.03, "asymmetry": 0.05, "Vzz_axis": "towards a neighbouring O", "isotope": "51V", "quadrupole_coupling_size_MHz": 8.83, "highest_NQR_line_MHz": 1.89}, "O1": {"Vzz_1e21_V_per_m2": 2.74, "asymmetry": 0.54, "isotope": "17O", "quadrupole_coupling_size_MHz": 1.7, "highest_NQR_line_MHz": 0.485}, "O2": {"Vzz_1e21_V_per_m2": 1.15, "asymmetry": 0.06, "isotope": "17O", "quadrupole_coupling_size_MHz": 0.709, "highest_NQR_line_MHz": 0.213}, "O3": {"Vzz_1e21_V_per_m2": 3.53, "asymmetry": 0.59, "isotope": "17O", "quadrupole_coupling_size_MHz": 2.19, "highest_NQR_line_MHz": 0.619}, "O4": {"Vzz_1e21_V_per_m2": -2.86, "asymmetry": 0.28, "isotope": "17O", "quadrupole_coupling_size_MHz": 1.77, "highest_NQR_line_MHz": 0.523}}}, "ground_state": {"method": "r²SCAN+U", "program": "dft", "energy_above_hull_meV_per_atom": 2, "magnetic_order": "ferromagnetic", "kind_of_order_is_decided_in_this_method": false}, "notes_on_the_results": {"notes": ["By Löwdin's projections, V's d orbitals hold 3.18 electrons, and dxy + dx²−y² − (dxz + dyz)/2 − dz² is +0.49, with z along the axis of Vzz. These counts move charge from anions to cations, so they compare only between sites with like neighbours, and to about 0.03 electron. A positive imbalance makes Vzz more positive, but uneven p orbitals, which aren't counted, often outweigh it.", "The remaining notes are on the crystal's structure and ground state.", "The magnetic order is undecided, since the lowest states are too close to rank with confidence.", "The electrons with a U may settle in several states, and this is the lowest that a search found in this cell."]}, "run_times": {"this_property": ["r²SCAN+U single point with electric field gradients (12 atoms, 288 k-points, spin-polarised): 44 s on 16 vCPUs (Intel Xeon).", "r²SCAN+U single point (12 atoms, 288 k-points, spin-polarised): 28 s on 16 vCPUs (Intel Xeon).", "Together these used 19 vCPU-minutes."]}}